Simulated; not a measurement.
{"property": "capture of carriers at a defect's level", "host": "zinc-blende GaAs", "formula": "GaAs", "space_group": "F-43m", "defect": "Cu on a site of Ga next to Si on a site of As", "symbol": "Cu_Ga–Si_As", "level": "(-1/-2)", "series": ["Capture at the levels of Cu_Ga–Si_As in zinc-blende GaAs", "Capture at the (-1/-2) level of Cu_Ga in zinc-blende GaAs, alone and with a neighbouring defect", "Capture at the (-1/-2) level of Si_As in zinc-blende GaAs, alone and with a neighbouring defect"], "method": "Every value is calculated by DFT, and not measured, in our plane-wave PAW DFT code. Each is under its method's name: the screened hybrid HSE06; DD-r²SCAN, which is r²SCAN with a share of 1/ε∞ = 0.086 of unscreened exact exchange; the middle-range hybrid HISS; or plain r²SCAN, whose gap is too narrow. The cell has 216 sites, on r²SCAN's lattice, with one mean-value k-point and smooth cutoffs centred on 360 eV (HSE06 and HISS) and 450 eV (DD-r²SCAN and r²SCAN). The defect's runs and the band edges take large frozen cores for As. Each charge's start came from a search of many sites, shapes and spins in r²SCAN and HSE06, on an earlier build. HSE06 relaxed those starts. To find two states that a downhill path joins, one charge's structure is then given the other charge and relaxed. Each method relaxed both states at those spins, and followed each along the line through the minima, with closed shells kept unpolarised. Lower electronic states were searched for at both minima's structures, and not at the other points. The points take a looser SCF tolerance than the default, which moved a test's energy by under 0.2 meV. Where the carrier leaves its orbital on the defect, the difference of the two curves is extended as a straight line. Levels have Kumagai and Oba's correction (Phys. Rev. B 89, 195205), and count from that method's own band edges. The ions beyond the cell are added, as a second vibration that a point charge displaces, to the relaxation energies, Huang–Rhys factors, light, barriers and cross-sections. Cross-sections follow Alkauskas, Yan and Van de Walle (Phys. Rev. B 90, 075202), on each method's anharmonic curves. All take HSE06's electron–phonon coupling with the bands within 26 meV of the edge, uncorrected for the cell's charge, and a point charge's Sommerfeld factor at HSE06's harmonic mean mass. That analysis is by our own code. There is no spin–orbit coupling, dispersion term, vibrational entropy or narrowing of the gap by vibrations.", "lab_check": {"result": "This kind missed most of the marks that were set before it was compared with measurements. Only its levels passed. The figures are HSE06's, mostly for Si, Ge and GaN, and no gate oxide or silicon nitride was checked.", "levels": "Passed in HSE06 and DD-r²SCAN, and missed in the other two. 55 of 57 were found, and missed by 0.13 eV on average (10% of the gap), and by up to 0.67. DD-r²SCAN's missed by 0.13, HISS's by 0.18 and r²SCAN's by 0.28. Differences within a host missed by 0.14 eV, which is 90% of their mean size, though those over 0.2 eV had the right sign in 93% of pairs. The only three in oxides (Ga₂O₃ and ZnO) were all about 0.4 eV too shallow (34 to 71% of their depth). HSE06's gaps of GaN and AlN are 8% too narrow, and the other hybrids' 5 to 16% too wide. Oxides' gaps may be further off.", "relaxation_energies": "Missed. 20 were too large by 0.17 eV on average (53% of the measured mean), as an offset and not a factor, and the other hybrids' were larger still. In GaN about 0.07 eV of that comes from how the measured ones are defined. Changes within a host were good to 28%, and those over 0.1 eV had the right sign in 96% of pairs. Ten phonon energies were 37% too low, largely as they leave out the ions beyond the cell.", "light": "Missed. All 16 energies were too low, by 0.45 eV on average (17%; DD-r²SCAN's missed by 12% and HISS's by 11%) and by up to 1.3 in ZnO, though changes over 0.2 eV within a host all had the right sign. Ten widths in GaN were within 11% on average, but their order was unreliable.", "cross_sections": "Missed badly. 30 of 44 got a value. The 16 that release under three times their relaxation energy were off by a median factor of 10, and by up to 10⁵. The other 14 were off by a median factor of about 6,000, and by up to 10¹⁰ or more, nearly all too low, as were all 7 at attractive centres.", "barriers": "Missed. The cross-sections' own had a value for only 11, which missed by 0.02 eV on average, or as much as their size. Of the 16 classical barriers on the curves, 8 were under 0.1 eV, and the rest were 0.12 to 2.3 eV. So a high barrier or a small cross-section here doesn't show that the real capture is slow."}, "known_error": "A random sample, of 69 levels of 25 defects, was repeated in HSE06 in a cell about twice as large, at one k-point. In gaps over 2 eV the levels moved by 0.3% of the gap on average, the relaxation energies by 1.5% of their mean and the barriers by 5% of theirs. In narrower gaps those were 1.3%, 7% and 27%, the last mostly in a few cases. Cross-sections typically moved under twofold, but at worst by over 10⁵ (in Ge). By the later, fuller set of those repeats, about one in nine distances between the minima, and one in seven Huang–Rhys factors, moved by 10% or more. Searching 26 crossings in all coordinates changed their barriers by about 20% of their mean, and lowered 5 by over 0.1 eV. In a small cell, VASP's HSE06 repeated 172 sums of the two relaxation energies to 0.3% of their mean in the wider gaps, and to 0.5% in the narrower. In one more it ended in another electronic state, and was 55% higher. A barrier that rests on an extended curve is rough. Searching 61 defects again, with three times the random moves, found a lower state at 7 of their 183 stable charges (4%).", "definitions": "Q is the mass-weighted distance along the straight line from the higher charge's minimum (x = 0) to the lower's (x = 1). A charge's relaxation energy is its energy at the other's structure above its own minimum. Its phonon energy is from the cell's curvature along Q about that minimum, and its Huang–Rhys factor counts the phonons in its relaxation. A barrier on the curves is the least classical energy at which the two states meet, with the carrier at its band's edge. Tunnelling or a crossing off the line can make a real activation energy far lower, and a repulsive centre's field adds to it. Marcus's is (released − λ)²/4λ, for the mean relaxation energy λ, where the two are within twofold. A capture is inverted if it releases more than the final charge's relaxation energy. Light's energies are vertical ones, between the level and that band's edge. They're given where they lie in the gap and both charges keep the carrier on the defect, and don't show that it glows. A width is at half height, for a Gaussian. It takes one vibration along the line for all those in the cell, and so is narrower than they would give wherever soft and stiff ones both take part. A cross-section is for direct capture by many phonons alone, into one final structure, and is the coefficient over √(3kT/m), with the density-of-states mass. It leaves out capture through excited or hydrogen-like states, other vibrations, Auger capture and light, so a real one can be far larger. The carrier is taken to be in its band, though many oxides trap holes by themselves. A host's atom between the sites, with an empty site beside it, has sometimes just swung aside by about 1 Å, with its bonds whole. A small v is a vacancy.", "notes_with_values_in_HSE06_unless_they_name_another_method": ["Some of these results are doubtful; see the notes after them."], "band_gap_eV": {"HSE06": 1.35, "DD-r²SCAN": 1.35, "HISS": 1.72, "r²SCAN": 0.96}, "level_above_valence_band_eV": {"HSE06": 0.75, "DD-r²SCAN": 0.75, "HISS": 0.84, "r²SCAN": 0.61}, "distance_between_the_minima_u½Å": {"HSE06": 2.02, "DD-r²SCAN": 1.81, "HISS": 1.99, "r²SCAN": 1.68}, "longest_move_of_an_atom_Å": {"HSE06": 0.07, "DD-r²SCAN": 0.06, "HISS": 0.09, "r²SCAN": 0.06}, "part_of_each_relaxation_energy_from_ions_beyond_the_cell_eV": 0.01, "states": [{"charge": -1, "net_spin_μB": 0, "structure_in_HSE06": "One Cu lies on a 4-fold site of Ga, with 3 As at 2.36 Å and 1 Si at 2.45 Å. One Si lies on a 4-fold site of As, with 3 Ga at 2.40 to 2.41 Å and 1 Cu at 2.45 Å. Those two atoms are 2.45 Å apart.", "relaxation_energy_eV": {"HSE06": 0.12, "DD-r²SCAN": 0.1, "HISS": 0.14, "r²SCAN": 0.08}, "phonon_energy_meV": {"HSE06": 14, "DD-r²SCAN": 15, "HISS": 16, "r²SCAN": 14}, "Huang_Rhys_factor": {"HSE06": 7.5, "DD-r²SCAN": 6.3, "HISS": 8.2, "r²SCAN": 5.3}}, {"charge": -2, "net_spin_μB": 1, "structure_in_HSE06": "One Cu lies on a 4-fold site of Ga, with 1 Si at 2.37 Å and 3 As at 2.37 Å. One Si lies on a 4-fold site of As, with 1 Cu at 2.37 Å and 3 Ga at 2.38 to 2.39 Å. Those two atoms are 2.37 Å apart.", "relaxation_energy_eV": {"HSE06": 0.12, "DD-r²SCAN": 0.11, "HISS": 0.15, "r²SCAN": 0.09}, "phonon_energy_meV": {"HSE06": 15, "DD-r²SCAN": 15, "HISS": 17, "r²SCAN": 15}, "Huang_Rhys_factor": {"HSE06": 7.5, "DD-r²SCAN": 6.4, "HISS": 8.1, "r²SCAN": 5.4}}], "electron_capture": {"reaction": "Cu_Ga–Si_As(-1) + e⁻ → Cu_Ga–Si_As(-2)", "centre": "repulsive", "energy_released_eV": {"HSE06": 0.6, "DD-r²SCAN": 0.6, "HISS": 0.88, "r²SCAN": 0.35}, "barrier_on_the_curves_eV": {"HSE06": 0.45, "DD-r²SCAN": 0.54, "HISS": 0.93, "r²SCAN": 0.17}, "Marcus's_barrier_eV": {"HSE06": 0.48, "DD-r²SCAN": 0.6, "HISS": 0.95, "r²SCAN": 0.2}, "emitted_light_eV": {"HSE06": 0.47, "DD-r²SCAN": 0.49, "HISS": 0.73, "r²SCAN": 0.26}, "its_width_at_0_K_eV": {"HSE06": 0.11, "DD-r²SCAN": 0.1, "HISS": 0.12, "r²SCAN": 0.1}, "absorbed_light_that_frees_the_carrier_eV": {"HSE06": 0.71, "DD-r²SCAN": 0.7, "HISS": 1.01, "r²SCAN": 0.43}, "doubts_on_the_cross_section": "In HSE06 the capture releases over three times its relaxation energy, where one vibration gives far too little, and other routes usually take over. The coupling along the line is very weak, as it is where symmetry forbids it, so other vibrations, or a band just past the edge, may carry the capture.", "direct_multiphonon_cross_section_at_300_K_cm²": {"HSE06": 2.7e-23, "DD-r²SCAN": 3.3e-24, "HISS": "under 1e-24", "r²SCAN": 7e-20}, "in_HSE06": {"coupling_eV_per_u½Å": 0.001, "coupling_taken_at": "Cu_Ga–Si_As(-2)", "Sommerfeld_factor_at_300_K": 0.24, "coefficient_at_300_K_cm³_per_s": 1.3e-15, "cross_section_cm²": {"150 K": "under 1e-24", "450 K": 9.4e-22}, "its_activation_energy_near_300_K_eV": 0.24}}, "hole_capture": {"reaction": "Cu_Ga–Si_As(-2) + h⁺ → Cu_Ga–Si_As(-1)", "centre": "attractive", "energy_released_eV": {"HSE06": 0.75, "DD-r²SCAN": 0.75, "HISS": 0.84, "r²SCAN": 0.61}, "barrier_rests_on_an_extended_curve_in": "HSE06, DD-r²SCAN, HISS and r²SCAN", "barrier_on_the_curves_eV": {"HSE06": 1.52, "DD-r²SCAN": 1.46, "HISS": 1.55, "r²SCAN": 1.2}, "Marcus's_barrier_eV": {"HSE06": 0.85, "DD-r²SCAN": 1.01, "HISS": 0.87, "r²SCAN": 0.79}, "emitted_light_eV": {"HSE06": 0.64, "DD-r²SCAN": 0.65, "HISS": 0.7, "r²SCAN": 0.53}, "its_width_at_0_K_eV": {"HSE06": 0.1, "DD-r²SCAN": 0.1, "HISS": 0.12, "r²SCAN": 0.09}, "absorbed_light_that_frees_the_carrier_eV": {"HSE06": 0.88, "DD-r²SCAN": 0.85, "HISS": 0.99, "r²SCAN": 0.7}, "doubts_on_the_cross_section": "In HSE06 the capture releases over three times its relaxation energy, where one vibration gives far too little, and other routes usually take over. An attractive centre often captures much faster through its hydrogen-like states.", "direct_multiphonon_cross_section_at_300_K_cm²": {"HSE06": "under 1e-24", "DD-r²SCAN": "under 1e-24", "HISS": "under 1e-24", "r²SCAN": 1.1e-23}, "in_HSE06": {"coupling_eV_per_u½Å": 0.014, "coupling_taken_at": "Cu_Ga–Si_As(-1)", "Sommerfeld_factor_at_300_K": 8.7}}, "agreement_between_methods": {"the_level_lies": {"in the gap's upper half": "HSE06, DD-r²SCAN and r²SCAN", "in the gap's lower half": "HISS"}, "the_lower_barrier_on_the_curves_is": {"the electron's": "HSE06, DD-r²SCAN, HISS and r²SCAN"}, "the_electron's_capture_is": {"inverted": "HSE06, DD-r²SCAN, HISS and r²SCAN"}, "the_hole's_capture_is": {"inverted": "HSE06, DD-r²SCAN, HISS and r²SCAN"}, "range_of_λ_among_the_hybrids_as_percent_of_its_mean": 32}, "atoms_in_HSE06": {"orbital_that_takes_the_carrier": "By Löwdin's projections at x = 0.5 and one k-point, which can make like atoms differ, it has 38% on Si1 (mostly p) and 10% on Cu1 (mostly d), and 9% on the half of the atoms that is furthest from the defect.", "bonds_and_near_distances_that_change_most_Å_from_-1_to_-2": ["Cu1–Si1 2.454 → 2.365", "Ga4–As1 2.479 → 2.438", "Ga5–As2 2.478 → 2.438", "Ga3–Si1 2.415 → 2.385", "Ga2–Si1 2.414 → 2.385", "Ga6–As3 2.461 → 2.435"], "columns": "atom | place at x = 0, in Å from the defect's middle | move to x = 1, in Å | moments at x = 0 and 1, in μB | Bader charges likewise", "nearest_atoms": ["Cu1 | -0.71 0.71 0.70 | 0.04 -0.04 -0.04 | 0.00 0.21 | 0.10 0.10", "Si1 | 0.71 -0.71 -0.70 | -0.02 0.01 -0.01 | 0.00 0.30 | -0.07 -0.10", "As1 | 0.83 1.97 1.95 | -0.05 0.02 0.03 | 0.00 0.04 | -0.72 -0.72", "As2 | -1.98 -0.83 1.96 | -0.02 0.05 0.03 | 0.00 0.04 | -0.72 -0.72", "As3 | -1.99 1.99 -0.82 | -0.01 0.01 0.04 | 0.00 0.03 | -0.74 -0.73", "Ga1 | 2.11 -2.11 0.67 | -0.01 0.01 -0.06 | 0.00 0.03 | 0.65 0.62", "Ga2 | 2.09 0.69 -2.09 | 0.01 -0.07 -0.01 | 0.00 0.03 | 0.65 0.62", "Ga3 | -0.70 -2.09 -2.09 | 0.07 -0.01 -0.01 | 0.00 0.03 | 0.65 0.62", "Ga4 | -0.59 3.41 3.39 | 0.01 0.02 0.02 | 0.00 0.02 | 0.80 0.80", "Ga5 | -3.41 0.59 3.39 | -0.02 -0.01 0.02 | 0.00 0.02 | 0.80 0.80", "Ga6 | -3.43 3.43 0.57 | 0.00 0.00 0.00 | 0.00 0.02 | 0.80 0.80"]}, "curves_in_HSE06": {"columns": "x | Q in u½Å | the cell's energy in eV above its own minimum, of Cu_Ga–Si_As(-1) | of Cu_Ga–Si_As(-2). Brackets mark a point that the curve leaves out, as one charge's electrons are changing their state there or before it, and a dash one that wasn't obtained.", "points": ["-5.26 | -10.62 | 2.585 | 3.671", "-3.81 | -7.69 | 1.390 | 2.247", "-2.46 | -4.98 | 0.593 | 1.205", "-1.18 | -2.38 | 0.138 | 0.491", "0.00 | 0.00 | 0.000 | 0.107", "0.25 | 0.50 | 0.006 | 0.060", "0.50 | 1.01 | 0.025 | 0.027", "0.75 | 1.51 | 0.057 | 0.007", "1.00 | 2.02 | 0.101 | 0.000", "2.14 | 4.32 | 0.463 | 0.145", "3.30 | 6.66 | 1.103 | 0.611", "4.45 | 8.98 | (1.896) | 1.410", "5.63 | 11.38 | – | 2.475"]}, "host_crystal": {"primitive_cell_Å": ["2.8340 -2.8341 0.0000", "-2.8340 0.0000 -2.8340", "2.8340 2.8341 0.0000"], "supercell_matrix": [[3, 6, 3], [3, 0, 3], [3, 0, -3]], "nearest_image_Å": 17, "means_over_directions_in_r²SCAN": {"optical_permittivity": 11.67, "static_permittivity": 13.6, "mean_longitudinal_optical_phonon_meV": 36}, "masses_of_one_band_and_valley_in_HSE06": {"electron": {"density_of_states": 0.061, "harmonic_mean": 0.061}, "hole": {"density_of_states": 0.58, "harmonic_mean": 0.13}}}, "notes_on_the_results": {"notes_with_values_in_HSE06_unless_they_name_another_method": ["In the search for starts this pair at -2 lay above its separated parts at every Fermi level, so there it isn't bound, and would last only while they can't move.", "In this host bonds that should be equal can come out slightly unequal. "]}, "run_times": ["HSE06 relaxation and search for lower electronic states in our DFT code, 3 runs (216 atoms): 39 to 44 s each on one H100.", "HSE06 in our DFT code: both charges' relaxations, the points of both curves, and the searches for lower electronic states (216 atoms): 378 s on one H100.", "HSE06 relaxation of the perfect supercell, and band edges in the primitive cell, in our DFT code (216 atoms): 17 s on one H200.", "HSE06 electron–phonon couplings with the band edges in our DFT code (216 atoms): 254 s on one H100.", "DD-r²SCAN in our DFT code: both charges' relaxations, the points of both curves, and the searches for lower electronic states (216 atoms): 497 s on one H100.", "DD-r²SCAN relaxation of the perfect supercell, and band edges in the primitive cell, in our DFT code (216 atoms): 23 s on one H100.", "HISS in our DFT code: both charges' relaxations, the points of both curves, and the searches for lower electronic states (216 atoms): 440 s on one H100.", "HISS relaxation of the perfect supercell, and band edges in the primitive cell, in our DFT code (216 atoms): 28 s on one H200.", "r²SCAN in our DFT code: both charges' relaxations, the points of both curves, and the searches for lower electronic states (216 atoms): 2,990 s on 32 vCPUs (Intel Xeon 6975P-C).", "r²SCAN relaxation of the perfect supercell, and band edges in the primitive cell, in our DFT code (216 atoms): 41 s on 32 vCPUs (AMD EPYC)."]}